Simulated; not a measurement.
{"formula": "Cs3SrNi2F9", "space_group": "P-3m1", "property": "effective masses", "method": {"name": "r²SCAN+U without spin–orbit coupling or phonons, as the bare bands' conductivity masses, averaged over each edge's carriers at 300 K", "program": "The DFT code and BoltzTraP2 26.3.1"}, "notes": ["A carrier's mass is the harmonic mean over directions.", "The distance to the next band is the least at one k-point, among the states within 0.1 eV of the edge.", "The moments are held in their order, which a real crystal may have lost at 300 K. Another order, even of nearly the same energy, can halve or double a heavy mass.", "Values are capped at 50 mₑ. A heavier mass is only rough, and the interpolation's noise can make it far too light.", "These masses can depend strongly on the U, and with the same U two codes differed by a quarter in one of our tests. Real carriers in such a crystal may hop as small polarons, which are left out.", "The remaining notes are on the crystal's structure and ground state.", "In our tests on five chlorides and bromides, the gap in r²SCAN with a U was up to 1.5 eV too narrow. We have tested no fluoride, whose gap may be several eV too narrow.", "r²SCAN+U can choose the wrong magnetic order, or give one to a crystal that really has none."], "caution": "Some of these results are doubtful; see the notes after them.", "values": {"electron_mass_mₑ": 24, "electron_masses_by_direction_mₑ": {"in the ab plane": 18, "along c": "over 50"}, "electron_density_of_states_mass_mₑ": 17, "effective_density_of_conduction_states_at_300_K_per_cm3": 1.8e+21, "conduction_bottom_at": "K", "distance_to_the_next_conduction_band_of_its_spin_eV": 0.04, "hole_mass_mₑ": 27, "hole_masses_by_direction_mₑ": {"in the ab plane": 22, "along c": "over 50"}, "hole_density_of_states_mass_mₑ": 25, "effective_density_of_valence_states_at_300_K_per_cm3": 3.2e+21, "valence_top_at": "A", "distance_to_the_next_valence_band_of_its_spin_eV": 0.0}, "structure": {"cell": {"a": 6.149, "c": 7.575}, "sites": [["Cs", "1a", 0, 0, 0], ["Cs", "2d", "1/3", "2/3", 0.3244], ["Sr", "1b", 0, 0, 0.5], ["Ni", "2d", "1/3", "2/3", 0.8469], ["F", "3e", 0.5, 0, 0], ["F", "6i", 0.1812, 0.8188, 0.6888]], "relaxed_in": "r²SCAN+U (U = 2.4 eV on Ni)", "starting_structure": "a calculated one from the Alexandria database"}, "ground_state": {"method": "r²SCAN+U", "program": "dft", "energy_above_hull_meV_per_atom": 32, "magnetic_order": "antiferromagnetic"}, "notes_on_the_results": {"notes": ["Electrons, whose edge lies at K: 18.3 mₑ in the ab plane and 64 along c, with a harmonic mean of 24.0. Their density-of-states mass, with all bands and valleys, is 17.4 mₑ. At the edge's own wavevector, the next band of its spin lies 0.15 eV higher. Among the states within 0.1 eV of the edge, that vertical distance falls to about 0.04 eV.", "Holes, whose edge lies at A: 21.6 mₑ in the ab plane and 56 along c, with a harmonic mean of 27.2. Their density-of-states mass, with all bands and valleys, is 25.3 mₑ. Two bands of one spin meet at the edge, to within 5 meV."], "on_the_method": {"known_error": "We have no test on magnets or on bands as narrow as its electrons' and holes', whose masses depend strongly on the functional and the U, and whose real carriers often hop as small polarons."}}, "run_times": {"this_property": ["r²SCAN+U single point with band energies, 4 runs (15 atoms, 144 k-points, spin-polarised): from 26 s (bands at 38 k-points) to 2.6 min (bands at 320 k-points) on 16 vCPUs (Intel Xeon), summing to 5.8 min.", "BoltzTraP2, band interpolation and Boltzmann transport (15 atoms, 14 bands, 74 irreducible k-points): 5 s on 4 vCPUs (AMD EPYC).", "Together these used 93 vCPU-minutes."]}}